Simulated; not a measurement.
{"material": "amorphous Nb₂O₅ on Si", "family": "amorphous insulators on silicon, germanium and other cubic channels", "design": {"channel": "Si", "host": "Nb", "guest": null, "share": 0.3, "nitrogen": 0}, "what": "one periodic stack of amorphous Nb₂O₅ and Si(001), with two interfaces", "formula": "Nb32O96Si88", "method": "A stack is periodic, with two abrupt interfaces on Si(001), and has no native oxide, interlayer, hydrogen or fixed charge. The insulator has just enough extra anions to take the electrons of the faces' cut bonds. The insulator was melted and quenched between the faces by the learned potential PET-MAD, with every mass set to 25 u, under restraints that keep the channel whole, its back bonds free of anions, the anions apart and the film unpolarised. Then r²SCAN relaxed it for up to about eight steps at one k-point, with the channel's inner planes held, and lined up the two sides by the potentials at their atoms. The insulator's edges are medians over 6 cells of the glass alone, which PET-MAD quenched and r²SCAN relaxed. They are from PBE0 with 1/ε∞ of exact exchange, in one snapshot of PET-MAD's zero-point and 300 K vibrations. The channel's edges are HSE06's at r²SCAN's lattice, with the valence edge raised as spin–orbit coupling raises r²SCAN's. The code is our DFT code, but for the channel's lattice and spin–orbit shift and the glass's ε∞, which are VASP's.", "check_against_measurements": {"summary": "This method failed its check, against internal photoemission from one group on 12 channels and photoemission from seven groups on silicon. Between channels, a change in the insulator's conduction edge over the channel's valence edge was 0.68 eV off (root mean square), where 0.5 was allowed and predicting no change gives 0.70. A change of insulator was 0.69 eV off for electrons, against 0.64, and 0.87 for holes, against 0.92. Without silica, both were about twice as far off as predicting no change. Against internal photoemission, the conduction edges of insulators other than silica lay 0.5 eV too low on silicon, on average, and 0.5 eV too high on germanium. Barriers for holes were 0.7 eV too high on average, and Al₂O₃'s and HfO₂'s on silicon 0.9 to 2.3 eV too high. Nine of the alloy channels weren't compared, SiGe among them. The channel's gap, which the barrier for electrons subtracts, is unchecked, as are the density, the permittivity and the bonds.", "properties": {}}, "caveats": ["The potential feels no long-range field, and it sets where the ions near the interface end up, and so the interface's dipole. Melting eight pairs again in r²SCAN moved their mean barriers by up to 0.7 eV, and the standard errors leave that out.", "A stack has a gap if r²SCAN gives it over 0.3 eV at its one k-point. The others are averaged in, and the mean is unsound if they are the majority.", "By our own rule, a cell is partly crystallised if its cations' strongest Bragg peak is over half a perfect crystal's. Glassy ones have 0.15 to 0.4 of it, and some lie between.", "The hybrid's gaps of these glasses can miss those of real films by about 2 eV either way. Silica's is 9.9 eV against a measured 8.9 (Afanas'ev and Stesmans, 2000)."], "this_stack": {"electron_barrier_ev": null, "hole_barrier_ev": null, "r2scan_gap_at_one_k_point_ev": 0.007}, "mean_of_all_stacks": {"electron_barrier_ev": null, "hole_barrier_ev": null, "percent_with_a_gap": 20.0}, "partly_crystallised": false, "strongest_bragg_peak_of_the_cations": 0.277, "mean_atom_of_the_channel_faces": {"bonds_to_insulator_anions": 2.062, "bonds_to_insulator_cations": 0.0, "bonds_along_the_face": 0.0, "share_with_under_four_bonds": 0.0}, "largest_force_left_ev_angstrom": 0.083, "quench_ps": 13.8, "structure_from_learned_potential": {"lattice_angstrom": [[10.88, 0.0, 0.0], [0.0, 10.88, 0.0], [0.0, 0.0, 38.569]], "sites_fractional": [["Si", 0.9864, 0.9669, 0.3546], ["Si", 0.2828, 0.2635, 0.3545], ["Si", 0.0161, 0.5283, 0.353], ["Si", 0.22, 0.7342, 0.3543], ["Si", 0.5156, 0.0295, 0.3542], ["Si", 0.7212, 0.2334, 0.3527], ["Si", 0.4878, 0.4685, 0.3535], ["Si", 0.7813, 0.7617, 0.3538], ["Si", 0.1276, 0.3732, 0.322], ["Si", 0.3807, 0.1286, 0.3151], ["Si", 0.121, 0.8691, 0.3151], ["Si", 0.3754, 0.6242, 0.3222], ["Si", 0.6214, 0.3694, 0.3144], ["Si", 0.8767, 0.1219, 0.322], ["Si", 0.6259, 0.8741, 0.3223], ["Si", 0.8805, 0.6284, 0.3146], ["Si", 0.0004, 0.2494, 0.2852], ["Si", 0.2499, 0.9999, 0.2825], ["Si", 0.0004, 0.7504, 0.2793], ["Si", 0.2505, 0.4999, 0.2845], ["Si", 0.4994, 0.2494, 0.2793], ["Si", 0.7501, 0.9993, 0.2845], ["Si", 0.5, 0.7499, 0.2853], ["Si", 0.7501, 0.5, 0.282], ["Si", 0.125, 0.125, 0.2468], ["Si", 0.375, 0.375, 0.2468], ["Si", 0.125, 0.625, 0.2468], ["Si", 0.375, 0.875, 0.2468], ["Si", 0.625, 0.125, 0.2468], ["Si", 0.875, 0.375, 0.2468], ["Si", 0.625, 0.625, 0.2468], ["Si", 0.875, 0.875, 0.2468], ["Si", 0.0, 0.0, 0.2116], ["Si", 0.25, 0.25, 0.2116], ["Si", 0.0, 0.5, 0.2116], ["Si", 0.25, 0.75, 0.2116], ["Si", 0.5, 0.0, 0.2116], ["Si", 0.75, 0.25, 0.2116], ["Si", 0.5, 0.5, 0.2116], ["Si", 0.75, 0.75, 0.2116], ["Si", 0.125, 0.375, 0.1763], ["Si", 0.375, 0.125, 0.1763], ["Si", 0.125, 0.875, 0.1763], ["Si", 0.375, 0.625, 0.1763], ["Si", 0.625, 0.375, 0.1763], ["Si", 0.875, 0.125, 0.1763], ["Si", 0.625, 0.875, 0.1763], ["Si", 0.875, 0.625, 0.1763], ["Si", 0.0, 0.25, 0.141], ["Si", 0.25, 0.0, 0.141], ["Si", 0.0, 0.75, 0.141], ["Si", 0.25, 0.5, 0.141], ["Si", 0.5, 0.25, 0.141], ["Si", 0.75, 0.0, 0.141], ["Si", 0.5, 0.75, 0.141], ["Si", 0.75, 0.5, 0.141], ["Si", 0.125, 0.125, 0.1058], ["Si", 0.375, 0.375, 0.1058], ["Si", 0.125, 0.625, 0.1058], ["Si", 0.375, 0.875, 0.1058], ["Si", 0.625, 0.125, 0.1058], ["Si", 0.875, 0.375, 0.1058], ["Si", 0.625, 0.625, 0.1058], ["Si", 0.875, 0.875, 0.1058], ["Si", 0.9955, 0.0011, 0.0722], ["Si", 0.2518, 0.2503, 0.0711], ["Si", 0.9955, 0.5044, 0.0718], ["Si", 0.249, 0.7551, 0.0715], ["Si", 0.4932, 0.0008, 0.0688], ["Si", 0.7428, 0.2524, 0.0729], ["Si", 0.4969, 0.5042, 0.0694], ["Si", 0.7448, 0.7521, 0.0693], ["Si", 0.1228, 0.3769, 0.039], ["Si", 0.3604, 0.1232, 0.0325], ["Si", 0.1351, 0.8946, 0.0393], ["Si", 0.3694, 0.6316, 0.0347], ["Si", 0.6237, 0.3736, 0.0364], ["Si", 0.8545, 0.1156, 0.0398], ["Si", 0.6186, 0.8757, 0.033], ["Si", 0.8689, 0.623, 0.035], ["Si", 0.982, 0.2478, 0.0122], ["Si", 0.1955, 0.0795, 0.9894], ["Si", 0.0203, 0.7505, 0.0103], ["Si", 0.2144, 0.5279, 0.0037], ["Si", 0.5129, 0.2359, 0.0013], ["Si", 0.7181, 0.0253, 0.9977], ["Si", 0.4894, 0.7556, 0.9974], ["Si", 0.7828, 0.4539, 0.0017], ["Nb", 0.3564, 0.1929, 0.7297], ["O", 0.0002, 0.6611, 0.7651], ["Nb", 0.2199, 0.1405, 0.8146], ["O", 0.864, 0.342, 0.5163], ["O", 0.8589, 0.1714, 0.7427], ["O", 0.7501, 0.669, 0.3863], ["Nb", 0.1488, 0.9748, 0.6791], ["Nb", 0.414, 0.6495, 0.8741], ["O", 0.7866, 0.5594, 0.9027], ["O", 0.6151, 0.1322, 0.9891], ["O", 0.248, 0.1917, 0.9644], ["O", 0.8703, 0.2263, 0.6089], ["O", 0.2477, 0.1775, 0.3867], ["O", 0.3563, 0.5242, 0.8383], ["O", 0.9328, 0.7107, 0.8299], ["Nb", 0.3464, 0.9103, 0.9288], ["O", 0.5007, 0.2561, 0.9003], ["O", 0.3973, 0.7227, 0.7758], ["O", 0.0682, 0.0669, 0.6447], ["O", 0.8659, 0.4753, 0.8408], ["O", 0.9773, 0.4354, 0.9321], ["Nb", 0.0661, 0.8095, 0.7515], ["O", 0.4151, 0.6942, 0.6471], ["O", 0.0653, 0.4985, 0.877], ["O", 0.8757, 0.4468, 0.7743], ["O", 0.7022, 0.3906, 0.7255], ["O", 0.6293, 0.237, 0.7796], ["Nb", 0.5716, 0.0708, 0.792], ["O", 0.8576, 0.4937, 0.5762], ["Nb", 0.0528, 0.8726, 0.9335], ["O", 0.5249, 0.8864, 0.8001], ["Nb", 0.2821, 0.6723, 0.684], ["O", 0.9807, 0.2623, 0.877], ["O", 0.623, 0.1289, 0.366], ["O", 0.687, 0.3372, 0.5706], ["Nb", 0.9622, 0.5499, 0.8049], ["O", 0.0726, 0.0024, 0.3867], ["O", 0.42, 0.8551, 0.9715], ["Nb", 0.3419, 0.8534, 0.803], ["O", 0.4891, 0.5103, 0.5845], ["O", 0.0493, 0.2961, 0.5747], ["O", 0.7282, 0.0075, 0.7901], ["O", 0.1147, 0.4825, 0.8134], ["Nb", 0.7532, 0.4957, 0.3993], ["O", 0.2044, 0.8517, 0.9075], ["O", 0.6842, 0.5614, 0.5249], ["O", 0.7308, 0.7522, 0.7895], ["O", 0.558, 0.6531, 0.9738], ["O", 0.2847, 0.2292, 0.7696], ["O", 0.4688, 0.3245, 0.7213], ["O", 0.8043, 0.085, 0.8906], ["O", 0.7546, 0.3245, 0.3853], ["O", 0.601, 0.534, 0.6766], ["O", 0.2547, 0.8201, 0.3866], ["Nb", 0.9115, 0.0867, 0.7849], ["O", 0.7663, 0.9771, 0.96], ["O", 0.1995, 0.9567, 0.964], ["O", 0.915, 0.8703, 0.905], ["O", 0.3567, 0.0742, 0.916], ["O", 0.978, 0.8335, 0.9765], ["O", 0.3944, 0.582, 0.7115], ["O", 0.9248, 0.4945, 0.3855], ["Nb", 0.8803, 0.4233, 0.8872], ["O", 0.3821, 0.3708, 0.3664], ["O", 0.5967, 0.0213, 0.9082], ["O", 0.2497, 0.3538, 0.9029], ["O", 0.2672, 0.0585, 0.7051], ["O", 0.2518, 0.9991, 0.4443], ["O", 0.9325, 0.5939, 0.497], ["Nb", 0.7403, 0.9207, 0.9125], ["O", 0.0335, 0.9149, 0.7108], ["O", 0.0814, 0.1197, 0.7848], ["O", 0.43, 0.9952, 0.3866], ["O", 0.5813, 0.1326, 0.8396], ["O", 0.9327, 0.9004, 0.775], ["O", 0.4777, 0.08, 0.749], ["O", 0.5821, 0.5619, 0.7621], ["O", 0.5494, 0.657, 0.8379], ["O", 0.0555, 0.1348, 0.9924], ["O", 0.23, 0.2473, 0.6241], ["O", 0.0497, 0.3536, 0.6515], ["O", 0.6872, 0.7658, 0.9271], ["Nb", 0.3517, 0.2503, 0.9293], ["O", 0.2561, 0.2871, 0.8368], ["Nb", 0.8124, 0.4951, 0.4957], ["O", 0.0651, 0.6841, 0.9311], ["O", 0.7562, 0.4867, 0.4474], ["Nb", 0.2203, 0.4452, 0.8547], ["Nb", 0.8309, 0.8444, 0.8221], ["O", 0.249, 0.2971, 0.6983], ["Nb", 0.0409, 0.2273, 0.6207], ["O", 0.1907, 0.5526, 0.6642], ["Nb", 0.8765, 0.3336, 0.567], ["Nb", 0.2514, 0.9988, 0.4005], ["Nb", 0.6368, 0.1728, 0.8833], ["Nb", 0.1192, 0.5289, 0.9261], ["O", 0.1835, 0.8768, 0.7824], ["O", 0.4385, 0.7961, 0.9016], ["O", 0.5202, 0.5535, 0.904], ["O", 0.8867, 0.3474, 0.9942], ["Nb", 0.7747, 0.3071, 0.7619], ["O", 0.1906, 0.7302, 0.7229], ["O", 0.7417, 0.3155, 0.8885], ["O", 0.8791, 0.8676, 0.3665], ["O", 0.9213, 0.9996, 0.8341], ["O", 0.7236, 0.4825, 0.964], ["O", 0.7332, 0.8618, 0.8604], ["O", 0.2321, 0.4831, 0.9635], ["Nb", 0.5081, 0.5615, 0.633], ["Nb", 0.5448, 0.4795, 0.7186], ["O", 0.1209, 0.6267, 0.3661], ["O", 0.4021, 0.4281, 0.647], ["Nb", 0.5679, 0.6979, 0.7923], ["O", 0.0457, 0.0518, 0.9194], ["O", 0.1131, 0.6383, 0.9988], ["Nb", 0.651, 0.5974, 0.9331], ["O", 0.6718, 0.5896, 0.6144], ["O", 0.2678, 0.5851, 0.8943], ["O", 0.4587, 0.304, 0.9665], ["O", 0.5804, 0.4991, 0.386], ["O", 0.1404, 0.0715, 0.8521], ["Nb", 0.9804, 0.0967, 0.8772], ["O", 0.8533, 0.2223, 0.8072], ["Nb", 0.6582, 0.5031, 0.5713], ["O", 0.2258, 0.8383, 0.6626], ["O", 0.3198, 0.7778, 0.8436], ["O", 0.3609, 0.0389, 0.8112], ["Nb", 0.238, 0.3713, 0.6563]]}, "structure_after_r2scan": {"lattice_angstrom": [[10.88, 0.0, 0.0], [0.0, 10.88, 0.0], [0.0, 0.0, 38.569]], "sites_fractional": [["Si", 0.9863, 0.968, 0.3537], ["Si", 0.2817, 0.2635, 0.3535], ["Si", 0.016, 0.53, 0.3513], ["Si", 0.2198, 0.7355, 0.3536], ["Si", 0.5142, 0.03, 0.3535], ["Si", 0.7199, 0.2338, 0.3513], ["Si", 0.4869, 0.4683, 0.3521], ["Si", 0.7815, 0.7628, 0.3521], ["Si", 0.1268, 0.3731, 0.3213], ["Si", 0.3793, 0.1283, 0.3144], ["Si", 0.1216, 0.8706, 0.3146], ["Si", 0.3753, 0.6254, 0.3217], ["Si", 0.6208, 0.3699, 0.3133], ["Si", 0.8768, 0.123, 0.3213], ["Si", 0.6245, 0.8745, 0.3217], ["Si", 0.8802, 0.6292, 0.3132], ["Si", 0.0003, 0.2495, 0.2846], ["Si", 0.2498, 0.9998, 0.282], ["Si", 0.0016, 0.7516, 0.279], ["Si", 0.2506, 0.5001, 0.2844], ["Si", 0.4986, 0.2486, 0.279], ["Si", 0.7499, 0.9994, 0.2844], ["Si", 0.5, 0.7499, 0.2847], ["Si", 0.75, 0.4999, 0.2815], ["Si", 0.125, 0.125, 0.2468], ["Si", 0.375, 0.375, 0.2468], ["Si", 0.125, 0.625, 0.2468], ["Si", 0.375, 0.875, 0.2468], ["Si", 0.625, 0.125, 0.2468], ["Si", 0.875, 0.375, 0.2468], ["Si", 0.625, 0.625, 0.2468], ["Si", 0.875, 0.875, 0.2468], ["Si", 0.0, 0.0, 0.2116], ["Si", 0.25, 0.25, 0.2116], ["Si", 0.0, 0.5, 0.2116], ["Si", 0.25, 0.75, 0.2116], ["Si", 0.5, 0.0, 0.2116], ["Si", 0.75, 0.25, 0.2116], ["Si", 0.5, 0.5, 0.2116], ["Si", 0.75, 0.75, 0.2116], ["Si", 0.125, 0.375, 0.1763], ["Si", 0.375, 0.125, 0.1763], ["Si", 0.125, 0.875, 0.1763], ["Si", 0.375, 0.625, 0.1763], ["Si", 0.625, 0.375, 0.1763], ["Si", 0.875, 0.125, 0.1763], ["Si", 0.625, 0.875, 0.1763], ["Si", 0.875, 0.625, 0.1763], ["Si", 0.0, 0.25, 0.141], ["Si", 0.25, 0.0, 0.141], ["Si", 0.0, 0.75, 0.141], ["Si", 0.25, 0.5, 0.141], ["Si", 0.5, 0.25, 0.141], ["Si", 0.75, 0.0, 0.141], ["Si", 0.5, 0.75, 0.141], ["Si", 0.75, 0.5, 0.141], ["Si", 0.125, 0.125, 0.1058], ["Si", 0.375, 0.375, 0.1058], ["Si", 0.125, 0.625, 0.1058], ["Si", 0.375, 0.875, 0.1058], ["Si", 0.625, 0.125, 0.1058], ["Si", 0.875, 0.375, 0.1058], ["Si", 0.625, 0.625, 0.1058], ["Si", 0.875, 0.875, 0.1058], ["Si", 0.9999, 0.996, 0.0718], ["Si", 0.2544, 0.2495, 0.0707], ["Si", 0.9986, 0.5031, 0.0712], ["Si", 0.2502, 0.755, 0.0706], ["Si", 0.4959, 0.9996, 0.0683], ["Si", 0.7471, 0.2494, 0.0725], ["Si", 0.5012, 0.5022, 0.0692], ["Si", 0.7501, 0.7484, 0.0688], ["Si", 0.1288, 0.3783, 0.038], ["Si", 0.3698, 0.1283, 0.0316], ["Si", 0.1404, 0.8969, 0.0362], ["Si", 0.3767, 0.632, 0.0339], ["Si", 0.6335, 0.3758, 0.0357], ["Si", 0.8649, 0.1165, 0.0392], ["Si", 0.6275, 0.8763, 0.0326], ["Si", 0.8768, 0.6231, 0.0328], ["Si", 0.993, 0.2466, 0.0104], ["Si", 0.21, 0.0745, 0.9901], ["Si", 0.03, 0.7478, 0.0074], ["Si", 0.2238, 0.5276, 0.0027], ["Si", 0.5259, 0.2366, 0.0015], ["Si", 0.7286, 0.0277, 0.9979], ["Si", 0.5021, 0.7541, 0.997], ["Si", 0.7949, 0.4513, 0.0007], ["Nb", 0.391, 0.1901, 0.7253], ["O", 0.0358, 0.6684, 0.7606], ["Nb", 0.2476, 0.1439, 0.8109], ["O", 0.8965, 0.3497, 0.5106], ["O", 0.8891, 0.1783, 0.739], ["O", 0.7493, 0.67, 0.3843], ["Nb", 0.1856, 0.9757, 0.6735], ["Nb", 0.4387, 0.6547, 0.8728], ["O", 0.8094, 0.5613, 0.9014], ["O", 0.6242, 0.1312, 0.9876], ["O", 0.2638, 0.1857, 0.9615], ["O", 0.9128, 0.2257, 0.6011], ["O", 0.2464, 0.1786, 0.3859], ["O", 0.3789, 0.53, 0.8369], ["O", 0.9638, 0.7224, 0.8257], ["Nb", 0.3657, 0.9118, 0.9279], ["O", 0.5246, 0.2544, 0.8997], ["O", 0.4256, 0.7263, 0.7733], ["O", 0.113, 0.073, 0.6387], ["O", 0.8972, 0.4878, 0.8387], ["O", 0.0006, 0.4405, 0.9296], ["Nb", 0.0972, 0.8172, 0.747], ["O", 0.4525, 0.698, 0.6431], ["O", 0.0929, 0.5, 0.8756], ["O", 0.9034, 0.4564, 0.7716], ["O", 0.7323, 0.3936, 0.7226], ["O", 0.6599, 0.2401, 0.7757], ["Nb", 0.6018, 0.0758, 0.7894], ["O", 0.8988, 0.5003, 0.5707], ["Nb", 0.0768, 0.8759, 0.9312], ["O", 0.5543, 0.8887, 0.7969], ["Nb", 0.316, 0.6762, 0.6797], ["O", 0.004, 0.2657, 0.8737], ["O", 0.6213, 0.1301, 0.3645], ["O", 0.7255, 0.3457, 0.5668], ["Nb", 0.9906, 0.5617, 0.802], ["O", 0.071, 0.0033, 0.386], ["O", 0.4328, 0.8524, 0.9705], ["Nb", 0.3716, 0.8584, 0.8002], ["O", 0.5292, 0.5207, 0.5809], ["O", 0.0867, 0.3077, 0.5681], ["O", 0.759, 0.0088, 0.7877], ["O", 0.1414, 0.4959, 0.8118], ["Nb", 0.7526, 0.4967, 0.3972], ["O", 0.2274, 0.8543, 0.9044], ["O", 0.7198, 0.5717, 0.5223], ["O", 0.7581, 0.756, 0.7872], ["O", 0.5751, 0.6579, 0.9718], ["O", 0.3109, 0.2255, 0.7638], ["O", 0.4963, 0.3314, 0.7189], ["O", 0.8291, 0.0919, 0.8889], ["O", 0.7546, 0.3253, 0.3835], ["O", 0.6346, 0.5383, 0.674], ["O", 0.2539, 0.8207, 0.386], ["Nb", 0.9406, 0.0905, 0.7805], ["O", 0.7823, 0.983, 0.9596], ["O", 0.216, 0.9566, 0.9615], ["O", 0.9393, 0.8841, 0.9016], ["O", 0.3839, 0.0739, 0.9153], ["O", 0.9942, 0.8301, 0.9722], ["O", 0.4273, 0.5897, 0.707], ["O", 0.9241, 0.495, 0.3835], ["Nb", 0.9043, 0.4305, 0.8847], ["O", 0.3819, 0.3702, 0.3648], ["O", 0.6226, 0.0209, 0.9036], ["O", 0.2769, 0.3537, 0.8996], ["O", 0.3058, 0.0527, 0.7001], ["O", 0.2504, 0.0003, 0.4438], ["O", 0.9584, 0.5991, 0.4867], ["Nb", 0.7655, 0.9282, 0.9126], ["O", 0.0672, 0.9209, 0.705], ["O", 0.1094, 0.1239, 0.7809], ["O", 0.4291, 0.996, 0.3859], ["O", 0.6078, 0.1411, 0.8366], ["O", 0.9654, 0.9084, 0.7696], ["O", 0.5121, 0.0827, 0.7456], ["O", 0.6088, 0.5661, 0.7595], ["O", 0.5746, 0.6602, 0.8359], ["O", 0.0714, 0.138, 0.9901], ["O", 0.2667, 0.2623, 0.6146], ["O", 0.0853, 0.3524, 0.6459], ["O", 0.7158, 0.7698, 0.9255], ["Nb", 0.3712, 0.2494, 0.9293], ["O", 0.278, 0.2947, 0.8313], ["Nb", 0.8378, 0.5017, 0.4903], ["O", 0.0876, 0.69, 0.9262], ["O", 0.7609, 0.4885, 0.4455], ["Nb", 0.2457, 0.4474, 0.8537], ["Nb", 0.8545, 0.8541, 0.82], ["O", 0.2905, 0.288, 0.6892], ["Nb", 0.0805, 0.2301, 0.614], ["O", 0.2261, 0.5541, 0.6598], ["Nb", 0.9164, 0.3411, 0.5602], ["Nb", 0.2501, 0.9996, 0.3999], ["Nb", 0.6601, 0.1794, 0.8808], ["Nb", 0.1433, 0.5344, 0.9251], ["O", 0.2163, 0.883, 0.7777], ["O", 0.4617, 0.7992, 0.9001], ["O", 0.5469, 0.5588, 0.9016], ["O", 0.896, 0.3433, 0.9913], ["Nb", 0.807, 0.3129, 0.7597], ["O", 0.2236, 0.7409, 0.7173], ["O", 0.7668, 0.3213, 0.8834], ["O", 0.8794, 0.8679, 0.3648], ["O", 0.9485, 0.0058, 0.8306], ["O", 0.7371, 0.481, 0.9623], ["O", 0.7595, 0.8647, 0.8579], ["O", 0.2515, 0.4807, 0.9625], ["Nb", 0.5476, 0.5661, 0.6303], ["Nb", 0.578, 0.482, 0.7165], ["O", 0.1196, 0.6285, 0.3646], ["O", 0.441, 0.4306, 0.6416], ["Nb", 0.5952, 0.702, 0.7905], ["O", 0.0745, 0.0581, 0.9162], ["O", 0.122, 0.636, 0.9935], ["Nb", 0.6729, 0.6025, 0.9327], ["O", 0.7131, 0.5915, 0.6122], ["O", 0.2934, 0.5892, 0.8934], ["O", 0.4743, 0.3054, 0.966], ["O", 0.5793, 0.5002, 0.3844], ["O", 0.1666, 0.0771, 0.8481], ["Nb", 0.0045, 0.1004, 0.875], ["O", 0.8824, 0.2268, 0.8034], ["Nb", 0.6973, 0.5108, 0.5681], ["O", 0.2584, 0.8394, 0.6558], ["O", 0.3485, 0.784, 0.8411], ["O", 0.3911, 0.0443, 0.8075], ["Nb", 0.2757, 0.3754, 0.6499]]}, "definitions": "The barrier for holes is the channel's valence edge less the insulator's, and that for electrons is the insulator's conduction edge less the channel's. By our own rule, the glass's valence edge passes over one filled level for every 20 anions, which in oxides usually puts it 0.2 to 0.7 eV under the highest, and with nitrogen can put it further. Its conduction edge passes over up to as many empty levels that are spread over fewer than ten atoms.", "notes_on_the_results": {"why_null": "Most of this design's stacks have no gap, so charge can cross their interfaces and pin the line-up. The mean barriers are left null, as are those of each stack with no gap."}, "run_times": ["r²SCAN and HSE06 on the channel's crystal in our DFT code (8 atoms): 26 s on 16 vCPUs (Intel Xeon).", "melt, quench and vibrations of the glass with PET-MAD, 6 runs (98 atoms): 1,696 to 1,790 s each on 4 vCPUs (Intel Xeon).", "r²SCAN relaxation of the glass in our DFT code, 6 runs (98 atoms): 217 to 749 s each on 16 vCPUs (AMD EPYC, Intel Xeon).", "levels of the glass in our DFT code, once with HSE06 and twice with dielectric-dependent PBE0, 6 runs (98 atoms): 242 to 459 s each on 16 vCPUs (AMD EPYC).", "melt and quench of the insulator on the channel with PET-MAD, 10 runs (216 atoms): 587 to 1,181 s each on 16 vCPUs (AMD EPYC, Intel Xeon).", "r²SCAN relaxation of the stack in our DFT code, 10 runs (216 atoms): 174 to 783 s each on 16 vCPUs (AMD EPYC, Intel Xeon)."]}